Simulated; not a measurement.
{"formula": "LiAt", "space_group": "P6_3mc", "property": "band gap", "method": {"name": "HSE06, without phonons or spin–orbit coupling, but for the values that name the coupling", "program": "dft", "known_error": "We have no test against measurement on compounds of At, and in our tests on ten ionic halides to which it gave 4 to 6 eV, HSE06 was 1.1 to 2.6 eV narrower than the measured band gap."}, "notes": ["The change that spin–orbit coupling makes to the gap is from HSE06 made self-consistent with it.", "The remaining notes are on the crystal's structure and ground state.", "Nearly all the compounds of At from which the hull is built are copies of like elements' compounds, so a missing competing phase is likelier than usual.", "Spin–orbit coupling, left out unless a result names it, is strong in At. In our r²SCAN tests it raised four astatides' formation energies by 0.2 eV per At atom, lowered KAtF₄'s by as much, and narrowed the astatides' gaps by up to 0.9 eV."], "caution": "The crystal's structure or ground state is in some doubt; see the notes after the results.", "structure": {"cell": {"a": 4.65, "c": 7.561}, "sites": [["Li", "2b", "1/3", "2/3", 0], ["At", "2b", "1/3", "2/3", 0.3765]], "relaxed_in": "r²SCAN+rVV10", "starting_structure": "a guess, made by putting other elements into another crystal's structure, with its cell estimated from like compounds, by learned potentials and a fit to DFT's volumes"}, "values": {"band_gap_eV": 4.11, "gap_type": "direct", "valence_top_at": "Γ", "conduction_bottom_at": "Γ", "least_direct_gap_eV": 4.11, "band_gap_with_spin_orbit_eV": 3.12, "least_direct_gap_with_spin_orbit_eV": 3.12}, "ground_state": {"method": "r²SCAN+rVV10", "program": "dft", "energy_above_hull_meV_per_atom": 10, "band_gap_eV": 3.75, "band_gap_with_spin_orbit_eV": 2.85, "magnetic_order": "none"}, "notes_on_the_results": {"notes": ["The remaining notes are on the crystal's structure and ground state.", "The crystal lies 10 meV per atom above another structure of this formula, one built by analogy with a form of LiI, in space group P6_3/mmc."]}, "run_times": {"this_property": ["HSE06 single point with band energies (4 atoms, 48 k-points, bands at 1 k-point): 6 s on 16 vCPUs (Intel Xeon).", "HSE06 single point (4 atoms, 48 k-points): 12 s on 16 vCPUs (Intel Xeon).", "HSE06+SOC single point (4 atoms, 48 k-points): 53 s on 16 vCPUs (Intel Xeon).", "Together these used 19 vCPU-minutes."]}}